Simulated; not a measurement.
{"formula": "RuRhPt4", "space_group": "P4/mmm", "property": "electric field gradients and quadrupole couplings", "method": {"name": "r²SCAN", "program": "dft", "known_error": "In our tests on 74 crystals, none a known magnet or with a U, 83 quadrupole couplings lay typically 10% from the measured ones, but small ones can be far off, and in four salts with nearly degenerate d orbitals Fe's Mössbauer splittings were mostly 1.6 to 3 times too large."}, "notes": ["Spin–orbit coupling is left out, which can move the gradients at and beside Pt. In our tests it moved some heavy elements' by next to nothing, and Bi's in Bi₂Se₃ by over half.", "The gradients are those of the magnetic state, whose order, uneven filling of the orbitals or slight distortion can give a site a gradient or an asymmetry that the structure's symmetry forbids.", "The remaining notes are on the crystal's structure and ground state.", "The magnetic orders were compared without spin–orbit coupling, which is strong on Rh, and can change which is lowest.", "r²SCAN can give a metal moments that are too large, or that the real one lacks, and can choose the wrong order."], "caution": "Some of these results are doubtful; see the notes after them.", "structure": {"cell": {"a": 2.743, "c": 11.792}, "sites": [["Ru", "1a", 0, 0, 0], ["Rh", "1d", 0.5, 0.5, 0.5], ["Pt", "2g", 0, 0, 0.3355], ["Pt", "2h", 0.5, 0.5, 0.159]], "relaxed_in": "r²SCAN", "starting_structure": "a calculated one from the Alexandria database"}, "values": {"sites": null}, "ground_state": {"method": "r²SCAN", "program": "dft", "energy_above_hull_meV_per_atom": 11, "magnetic_order": "antiferromagnetic", "kind_of_order_is_decided_in_this_method": false}, "notes_on_the_results": {"notes": ["The gradients are for atoms at rest. Vzz is the tensor's principal value of largest size, in 10²¹ V/m², and η its asymmetry. A site's number counts its element's sites in the structure's order. None is given as a value, since a gradient at Pt didn't settle.", "At Pt1, Vzz = +1.50 along c and η = 0.", "The gradient at Pt2 didn't settle, since its Vzz of about +0.18 changes by 0.18 on a coarser mesh of k-points.", "By Löwdin's projections, Pt1's d orbitals hold 8.92 electrons, and dxy + dx²−y² − (dxz + dyz)/2 − dz² is −0.03, with z along the axis of Vzz. These counts move charge from anions to cations, so they compare only between sites with like neighbours, and to about 0.03 electron. A positive imbalance makes Vzz more positive, but uneven p orbitals, which aren't counted, often outweigh it.", "Vzz at other sites: Ru −1.37, Rh −1.63.", "At another element's site that isn't called unsure, a coarser mesh of k-points may change the gradient by up to a quarter, or by 0.04 × 10²¹ V/m² where it is small.", "The remaining notes are on the crystal's structure and ground state.", "The magnetic order is undecided, since the lowest states are too close to rank with confidence."]}, "run_times": {"this_property": ["r²SCAN single point with electric field gradients, 2 runs (12 atoms, spin-polarised, 800 eV cutoff): 36 s (676 k-points) and 55 s (1,024 k-points) on 16 vCPUs (AMD EPYC).", "r²SCAN single point (12 atoms, 648 k-points, spin-polarised): 41 s on 16 vCPUs (AMD EPYC).", "Together these used 35 vCPU-minutes."]}}